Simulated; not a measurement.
{"formula": "Rb2SnAs2", "space_group": "Ibam", "property": "phonon spectrum", "method": {"name": "harmonic phonons by finite displacements in r²SCAN+rVV10", "program": "The DFT code for the forces and phonopy 4.13 for the interpolation, with our own scripts for the force constants and sums", "known_error": "In our tests of r²SCAN on insulators without moments, the highest optical frequency at Γ, without any longitudinal shift, was typically 1.3% from the measured one (91 crystals) and the entropy at 298 K 1.2% (62), with nine in ten within about 6 and 4%, but one soft polar mode was 30% too low."}, "notes": ["The force constants are from frozen waves at 5 distinct wavevectors, on a superlattice that is at least 13 Å across.", "The LO–TO splitting is from Born charges and ε∞ found by perturbation theory with r²SCAN.", "The sums over the modes are given whether or not the crystal survives to each temperature, and leave out anharmonicity and thermal expansion.", "An instability between the calculated wavevectors could be missed, as could a weak one to a uniform strain.", "The Debye temperature is that of a Debye spectrum with the same mean frequency, and can lie far from the usual one, which rests on the sound waves.", "The dispersion's lines are in the reciprocal axes of the conventional cell, and run from Γ up to the wave that doubles the primitive cell. A point with * is interpolated, which is least sure for the lowest branches, and can make a real mode imaginary. At ζ = 0 the longitudinal modes have their shift for that direction.", "Wavevectors q are in the reciprocal axes of the conventional cell. After ≡ comes the shortest equivalent one.", "The values leave out spin–orbit coupling.", "The remaining notes are on the crystal's structure and ground state.", "The gap in r²SCAN+rVV10 is typically 20 to 30% too narrow, by our tests."], "caution": "Some of these results are doubtful; see the notes after them.", "values": {"has_imaginary_modes": null, "highest_frequency_cm-1": 237, "optical_frequencies_at_gamma_cm-1": [44, 52, 57, 58, 58, 59, 60, 64, 64, 77, 80, 80, 81, 81, 83, 94, 101, 104, 144, 164, 183, 184, 186, 196, 219, 225, 235], "frequencies_at_zone_boundary_cm-1": {"q = (0, 0, 1) ≡ (0, 1, 0)": [10, 20, 28, 37, 46, 52, 54, 57, 64, 66, 69, 70, 76, 76, 81, 83, 87, 91, 92, 96, 99, 143, 165, 182, 184, 185, 196, 222, 233, 236], "q = (1/2, 1/2, 0)": [25, 32, 38, 39, 43, 48, 49, 54, 58, 66, 68, 70, 71, 78, 84, 85, 88, 91, 94, 95, 103, 145, 164, 183, 184, 185, 196, 223, 227, 236], "q = (0, 1/2, 1/2)": [29, 29, 43, 43, 49, 49, 52, 52, 62, 62, 74, 74, 78, 78, 85, 85, 90, 90, 98, 98, 100, 100, 183, 183, 185, 185, 221, 221, 228, 228], "q = (1/2, 0, 1/2)": [38, 38, 44, 44, 46, 46, 51, 51, 60, 60, 66, 66, 80, 80, 85, 85, 93, 93, 99, 99, 102, 102, 183, 183, 185, 185, 222, 222, 224, 224]}, "dispersion_cm-1": {"(ζ, 0, 0)": {"ζ = 0": [0, 0, 0, 44, 52, 57, 58, 58, 59, 60, 64, 64, 77, 80, 80, 81, 81, 94, 96, 101, 109, 144, 164, 183, 184, 186, 196, 225, 227, 235], "ζ = 1/2*": [25, 30, 39, 40, 43, 46, 52, 53, 59, 61, 65, 74, 76, 78, 82, 85, 89, 91, 93, 96, 102, 145, 164, 183, 184, 185, 196, 225, 225, 236], "ζ = 1": [10, 20, 28, 37, 46, 52, 54, 57, 64, 66, 69, 70, 76, 76, 81, 83, 87, 91, 92, 96, 99, 143, 165, 182, 184, 185, 196, 222, 233, 236]}, "(0, ζ, 0)": {"ζ = 0": [0, 0, 0, 44, 52, 57, 58, 58, 59, 60, 64, 66, 77, 80, 81, 81, 81, 83, 94, 104, 111, 144, 164, 183, 184, 186, 196, 219, 234, 235], "ζ = 1/2*": [6, 14, 36, 38, 40, 55, 55, 56, 59, 64, 71, 72, 76, 77, 79, 81, 82, 91, 92, 101, 106, 143, 165, 182, 184, 185, 196, 220, 233, 235], "ζ = 1": [10, 20, 28, 37, 46, 52, 54, 57, 64, 66, 69, 70, 76, 76, 81, 83, 87, 91, 92, 96, 99, 143, 165, 182, 184, 185, 196, 222, 233, 236]}, "(0, 0, ζ)": {"ζ = 0": [0, 0, 0, 44, 57, 58, 58, 59, 60, 62, 64, 64, 77, 80, 80, 81, 81, 83, 94, 101, 104, 144, 164, 183, 186, 196, 219, 223, 225, 235], "ζ = 1/2*": [19, 29, 43, 44, 48, 49, 52, 57, 63, 67, 71, 74, 74, 80, 82, 86, 92, 94, 96, 97, 100, 101, 184, 184, 184, 184, 221, 223, 223, 230], "ζ = 1": [10, 20, 28, 37, 46, 52, 54, 57, 64, 66, 69, 70, 76, 76, 81, 83, 87, 91, 92, 96, 99, 143, 165, 182, 184, 185, 196, 222, 233, 236]}}, "density_of_states": {"bin_width_cm-1": 20, "percent_of_modes": [1, 7, 21, 18, 19, 5, 1, 1, 2, 12, 2, 10]}, "mean_frequency_cm-1": 105, "mean_frequency_by_element_cm-1": {"Rb": 65, "Sn": 136, "As": 128}, "debye_temperature_of_the_mean_frequency_K": 201, "widest_gap_cm-1": 19, "branch_groups": [{"branches": 22, "range_cm-1": [0, 145], "kinetic_energy_percent": {"Rb": 54, "As": 31, "Sn": 15}}, {"branches": 8, "range_cm-1": [164, 237], "kinetic_energy_percent": {"As": 65, "Sn": 35}}], "zero_point_energy_meV_per_atom": 19.5, "vibrational_free_energy_meV_per_atom": {"50 K": 17, "100 K": 9, "200 K": -23, "298 K": -66, "600 K": -243, "1000 K": -538}, "vibrational_entropy_J_per_K_mol_atoms": {"50 K": 10.3, "100 K": 22.2, "200 K": 37.5, "298 K": 47.1, "600 K": 64.2, "1000 K": 76.9}, "isochoric_heat_capacity_J_per_K_mol_atoms": {"50 K": 13.9, "100 K": 20.2, "200 K": 23.5, "298 K": 24.2, "600 K": 24.8, "1000 K": 24.9}, "isochoric_specific_heat_at_298_K_J_per_g_K": 0.276, "mean_on_site_force_constant_N_per_m": {"Rb": 24, "Sn": 166, "As": 92}, "rms_displacement_along_one_axis_at_298_K_Å": null, "rms_displacement_along_one_axis_at_0_K_Å": null, "rms_displacement_by_axis_at_298_K_Å": null}, "structure": {"cell": {"a": 7.422, "b": 14.014, "c": 6.904}, "sites": [["Rb", "8j", 0.1599, 0.3548, 0], ["Sn", "4a", 0, 0, 0.25], ["As", "8j", 0.1826, 0.104, 0]], "relaxed_in": "r²SCAN+rVV10", "starting_structure": "a measured one from the Crystallography Open Database"}, "ground_state": {"method": "r²SCAN+rVV10", "program": "dft", "energy_above_hull_meV_per_atom": 0, "magnetic_order": "none"}, "notes_on_the_results": {"notes": ["The optical frequencies at Γ are without the shift of the longitudinal modes, which takes none above the highest.", "The zone's boundary is listed only where a wave doubles the cell. The softest mode there has 37% of its kinetic energy on As, 34% on Rb and 29% on Sn, and moves the atoms mostly along c.", "A mode at Γ or on the zone's boundary is too soft, beside the calculation's noise, to be sure of its frequency or that it's real, so the displacements are unsettled and may be far off, and the sums at 50 to 200 K are less sure than the rest."]}, "run_times": {"this_property": ["r²SCAN+rVV10 single point (10 atoms, 128 k-points): 20 s on 4 vCPUs (AMD EPYC).", "r²SCAN+rVV10 single point, 41 runs: from 14 s (10 atoms, 128 k-points) to 41 s (20 atoms, 64 k-points) on 16 vCPUs (AMD EPYC), summing to 19 min.", "r²SCAN DFPT permittivity and Born charges with their ground state (10 atoms, 72 k-points, further k-points of its own for the field's response): 3.4 min on 4 vCPUs (Intel Xeon 6975P-C).", "phonopy, phonon spectrum and thermal properties from given force constants (10 atoms): 4 s on 4 vCPUs (AMD EPYC).", "phonopy, phonon density of states from given force constants (10 atoms): 2 s on 4 vCPUs (AMD EPYC).", "phonopy, phonon dispersion from given force constants (10 atoms): 2 s on 4 vCPUs (AMD EPYC).", "Together these used 5.3 vCPU-hours."]}}